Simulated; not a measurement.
{"formula": "VO2", "space_group": "Pbca", "property": "phonon spectrum", "method": {"name": "harmonic phonons by finite displacements in r²SCAN+U", "program": "The DFT code for the forces and phonopy 4.13 for the interpolation, with our own scripts for the force constants and sums", "known_error": "In our tests of r²SCAN on magnetic insulators, mostly with a U, the highest optical frequency at Γ, without any longitudinal shift, was typically 1% from the measured one and at worst 35% (17 crystals), and the entropy, which lacks the spins' part, up to 22% too low (4)."}, "notes": ["The force constants are from frozen waves at 8 distinct wavevectors, on a superlattice that is at least 10 Å across.", "The sums over the modes are given whether or not the crystal survives to each temperature, and leave out anharmonicity, thermal expansion and the spins' part.", "An instability between the calculated wavevectors could be missed, as could a weak one to a uniform strain.", "The Debye temperature is that of a Debye spectrum with the same mean frequency, and can lie far from the usual one, which rests on the sound waves.", "The dispersion's lines are in the reciprocal axes of the conventional cell, and run from Γ up to the wave that doubles the primitive cell. A point with * is interpolated, which is least sure for the lowest branches, and can make a real mode imaginary. Without the LO–TO splitting, its longitudinal modes may be too low at ζ = 0, and any interpolated point is less sure.", "Wavevectors q are in the reciprocal axes of the conventional cell.", "The remaining notes are on the crystal's structure and ground state.", "A real form can lie above another if it is made at high pressure or temperature. DFT can also misrank two forms, as r²SCAN puts rutile above anatase, and hcp Co above bcc.", "r²SCAN+U can choose the wrong magnetic order, or give one to a crystal that really has none.", "A U can give moments to a compound with one d electron that really has none, as it does the metal SrVO₃, and VO₂, whose ions really pair."], "caution": "Some of these results are doubtful; see the notes after them.", "structure": {"cell": {"a": 5.109, "b": 9.061, "c": 5.32}, "sites": [["V", "8c", 0.1469, 0.129, 0.0916], ["O", "8c", 0.0299, 0.7267, 0.1196], ["O", "8c", 0.1925, 0.5071, 0.3641]], "relaxed_in": "r²SCAN+U (U = 1 eV on V)", "starting_structure": "a calculated one from the Materials Project"}, "values": {"has_imaginary_modes": false, "highest_frequency_cm-1": 856, "optical_frequencies_at_gamma_cm-1": [133, 137, 157, 173, 188, 195, 199, 201, 206, 214, 233, 239, 255, 256, 270, 280, 283, 289, 289, 289, 291, 292, 323, 327, 328, 329, 334, 340, 344, 351, 358, 365, 366, 373, 373, 380, 393, 393, 404, 408, 412, 415, 417, 444, 463, 463, 467, 502, 506, 509, 521, 528, 529, 548, 560, 576, 581, 590, 592, 612, 644, 681, 688, 727, 764, 775, 803, 811, 843], "frequencies_at_zone_boundary_cm-1": {"q = (0, 1/2, 0)": [88, 88, 92, 92, 153, 153, 172, 172, 185, 185, 198, 198, 222, 222, 246, 246, 255, 255, 276, 276, 280, 280, 306, 306, 326, 326, 331, 331, 342, 342, 351, 351, 362, 362, 364, 364, 379, 379, 397, 397, 403, 403, 403, 403, 421, 421, 448, 448, 460, 460, 504, 504, 525, 525, 526, 526, 575, 575, 578, 578, 601, 601, 660, 660, 684, 684, 750, 750, 790, 790, 844, 844], "q = (0, 0, 1/2)": [133, 133, 139, 139, 151, 151, 154, 154, 214, 214, 244, 244, 256, 256, 259, 259, 262, 262, 279, 279, 294, 294, 298, 298, 304, 304, 309, 309, 323, 323, 349, 349, 350, 350, 357, 357, 373, 373, 381, 381, 409, 409, 422, 422, 434, 434, 446, 446, 475, 475, 480, 480, 504, 504, 549, 549, 551, 551, 577, 577, 587, 587, 620, 620, 750, 750, 771, 771, 792, 792, 805, 805], "q = (1/2, 0, 0)": [137, 137, 158, 158, 163, 163, 169, 169, 183, 183, 207, 207, 218, 218, 238, 238, 244, 244, 270, 270, 282, 282, 282, 282, 299, 299, 308, 308, 334, 334, 335, 335, 355, 355, 372, 372, 374, 374, 391, 391, 408, 408, 422, 422, 430, 430, 442, 442, 481, 481, 499, 499, 511, 511, 511, 511, 550, 550, 575, 575, 641, 641, 662, 662, 706, 706, 714, 714, 792, 792, 827, 827], "q = (0, 1/2, 1/2)": [139, 139, 139, 139, 149, 149, 149, 149, 234, 234, 234, 234, 256, 256, 256, 256, 264, 264, 264, 264, 281, 281, 281, 281, 323, 323, 323, 323, 340, 340, 340, 340, 347, 347, 347, 347, 383, 383, 383, 383, 420, 420, 420, 420, 432, 432, 432, 432, 479, 479, 479, 479, 519, 519, 519, 519, 575, 575, 575, 575, 599, 599, 599, 599, 761, 761, 761, 761, 798, 798, 798, 798], "q = (1/2, 1/2, 0)": [143, 143, 143, 143, 168, 168, 168, 168, 191, 191, 191, 191, 226, 226, 226, 226, 259, 259, 259, 259, 287, 287, 287, 287, 314, 314, 314, 314, 332, 332, 332, 332, 346, 346, 346, 346, 390, 390, 390, 390, 411, 411, 411, 411, 441, 441, 441, 441, 487, 487, 487, 487, 514, 514, 514, 514, 562, 562, 562, 562, 649, 649, 649, 649, 710, 710, 710, 710, 813, 813, 813, 813], "q = (1/2, 1/2, 1/2)": [151, 151, 151, 151, 198, 198, 198, 198, 202, 202, 202, 202, 249, 249, 249, 249, 266, 266, 266, 266, 278, 278, 278, 278, 306, 306, 306, 306, 341, 341, 341, 341, 342, 342, 342, 342, 385, 385, 385, 385, 416, 416, 416, 416, 434, 434, 434, 434, 485, 485, 485, 485, 508, 508, 508, 508, 576, 576, 576, 576, 596, 596, 596, 596, 771, 771, 771, 771, 784, 784, 784, 784], "q = (1/2, 0, 1/2)": [158, 158, 158, 158, 185, 185, 185, 185, 206, 206, 206, 206, 234, 234, 234, 234, 279, 279, 279, 279, 290, 290, 290, 290, 305, 305, 305, 305, 336, 336, 336, 336, 348, 348, 348, 348, 374, 374, 374, 374, 414, 414, 414, 414, 445, 445, 445, 445, 478, 478, 478, 478, 510, 510, 510, 510, 574, 574, 574, 574, 599, 599, 599, 599, 769, 769, 769, 769, 786, 786, 786, 786]}, "dispersion_cm-1": {"(ζ, 0, 0)": {"ζ = 0": [0, 0, 0, 133, 137, 157, 173, 188, 195, 199, 201, 206, 215, 233, 239, 255, 256, 270, 280, 283, 289, 289, 289, 291, 292, 323, 327, 328, 329, 334, 340, 344, 351, 358, 365, 366, 373, 373, 380, 393, 393, 404, 408, 412, 415, 417, 444, 463, 463, 467, 502, 506, 509, 521, 528, 529, 548, 560, 576, 581, 590, 592, 612, 644, 681, 688, 727, 764, 775, 803, 811, 843], "ζ = 1/4*": [74, 83, 121, 150, 155, 167, 169, 178, 187, 193, 196, 197, 209, 231, 242, 247, 248, 264, 267, 273, 275, 284, 293, 294, 299, 316, 324, 326, 330, 336, 343, 356, 359, 360, 361, 362, 363, 377, 385, 386, 397, 410, 412, 421, 423, 427, 438, 456, 467, 472, 492, 495, 504, 520, 523, 529, 544, 555, 568, 589, 605, 615, 644, 661, 689, 693, 719, 748, 779, 805, 813, 838], "ζ = 1/2": [137, 137, 158, 158, 163, 163, 169, 169, 183, 183, 207, 207, 218, 218, 238, 238, 244, 244, 270, 270, 282, 282, 282, 282, 299, 299, 308, 308, 334, 334, 335, 335, 355, 355, 372, 372, 374, 374, 391, 391, 408, 408, 422, 422, 430, 430, 442, 442, 481, 481, 499, 499, 511, 511, 511, 511, 550, 550, 575, 575, 641, 641, 662, 662, 706, 706, 714, 714, 792, 792, 827, 827]}, "(0, ζ, 0)": {"ζ = 0": [0, 0, 0, 133, 137, 157, 173, 188, 195, 199, 201, 206, 215, 233, 239, 255, 256, 270, 280, 283, 289, 289, 289, 291, 292, 323, 327, 328, 329, 334, 340, 344, 351, 358, 365, 366, 373, 373, 380, 393, 393, 404, 408, 412, 415, 417, 444, 463, 463, 467, 502, 506, 509, 521, 528, 529, 548, 560, 576, 581, 590, 592, 612, 644, 681, 688, 727, 764, 775, 803, 811, 843], "ζ = 1/4*": [46, 48, 84, 120, 125, 162, 175, 182, 190, 193, 210, 215, 217, 220, 232, 236, 262, 267, 272, 276, 280, 286, 294, 319, 323, 325, 329, 329, 337, 341, 347, 348, 351, 361, 362, 364, 370, 382, 383, 396, 397, 404, 405, 409, 417, 420, 444, 457, 461, 463, 502, 507, 519, 523, 527, 528, 564, 574, 579, 587, 593, 593, 608, 657, 682, 687, 731, 762, 780, 800, 822, 855], "ζ = 1/2": [88, 88, 92, 92, 153, 153, 172, 172, 185, 185, 198, 198, 222, 222, 246, 246, 255, 255, 276, 276, 280, 280, 306, 306, 326, 326, 331, 331, 342, 342, 351, 351, 362, 362, 364, 364, 379, 379, 397, 397, 403, 403, 403, 403, 421, 421, 448, 448, 460, 460, 504, 504, 525, 525, 526, 526, 575, 575, 578, 578, 601, 601, 660, 660, 684, 684, 750, 750, 790, 790, 844, 844]}, "(0, 0, ζ)": {"ζ = 0": [0, 0, 0, 133, 137, 157, 173, 188, 195, 199, 201, 206, 215, 233, 239, 255, 256, 270, 280, 283, 289, 289, 289, 291, 292, 323, 327, 328, 329, 334, 340, 344, 351, 358, 365, 366, 373, 373, 380, 393, 393, 404, 408, 412, 415, 417, 444, 463, 463, 467, 502, 506, 509, 521, 528, 529, 548, 560, 576, 581, 590, 592, 612, 644, 681, 688, 727, 764, 775, 803, 811, 843], "ζ = 1/4*": [69, 78, 127, 142, 142, 158, 166, 173, 198, 208, 225, 228, 232, 235, 255, 256, 258, 264, 269, 279, 285, 288, 292, 309, 313, 321, 324, 326, 328, 329, 338, 339, 340, 351, 360, 367, 369, 380, 380, 384, 397, 407, 416, 416, 419, 427, 452, 456, 468, 469, 491, 495, 505, 525, 528, 539, 544, 572, 575, 583, 587, 590, 597, 633, 715, 721, 749, 762, 777, 785, 828, 830], "ζ = 1/2": [133, 133, 139, 139, 151, 151, 154, 154, 214, 214, 244, 244, 256, 256, 259, 259, 262, 262, 279, 279, 294, 294, 298, 298, 304, 304, 309, 309, 323, 323, 349, 349, 350, 350, 357, 357, 373, 373, 381, 381, 409, 409, 422, 422, 434, 434, 446, 446, 475, 475, 480, 480, 504, 504, 549, 549, 551, 551, 577, 577, 587, 587, 620, 620, 750, 750, 771, 771, 792, 792, 805, 805]}}, "density_of_states": {"bin_width_cm-1": 50, "percent_of_modes": [0, 1, 4, 8, 9, 11, 13, 11, 10, 6, 6, 7, 4, 1, 3, 5, 3, 0]}, "mean_frequency_cm-1": 403, "mean_frequency_by_element_cm-1": {"V": 315, "O": 448}, "debye_temperature_of_the_mean_frequency_K": 774, "widest_gap_cm-1": 10, "branch_groups": [{"branches": 64, "range_cm-1": [0, 671], "kinetic_energy_percent": {"O": 64, "V": 36}}, {"branches": 8, "range_cm-1": [681, 856], "kinetic_energy_percent": {"O": 87, "V": 13}}], "zero_point_energy_meV_per_atom": 75.0, "vibrational_free_energy_meV_per_atom": {"50 K": 75, "100 K": 74, "200 K": 69, "298 K": 56, "600 K": -16, "1000 K": -166}, "vibrational_entropy_J_per_K_mol_atoms": {"50 K": 0.3, "100 K": 2.3, "200 K": 8.8, "298 K": 15.2, "600 K": 29.7, "1000 K": 41.8}, "isochoric_heat_capacity_J_per_K_mol_atoms": {"50 K": 1.1, "100 K": 5.4, "200 K": 13.6, "298 K": 18.1, "600 K": 22.8, "1000 K": 24.1}, "isochoric_specific_heat_at_298_K_J_per_g_K": 0.656, "mean_on_site_force_constant_N_per_m": {"V": 368, "O": 220}, "rms_displacement_along_one_axis_at_298_K_Å": {"V": 0.058, "O": 0.073}, "rms_displacement_along_one_axis_at_0_K_Å": {"V": 0.037, "O": 0.054}, "rms_displacement_by_axis_at_298_K_Å": {"V": {"a": 0.058, "b": 0.058, "c": 0.058}, "O": {"a": 0.072, "b": 0.073, "c": 0.073}}}, "measured": ["Measured on VO2 (P21/c): Debye temperature 700 K (calorimetric, from heat capacity at 50-100 K, vacuum adiabatic calorimetry).", "Measured on VO2 (semiconducting (low-temperature), P21/c): Debye temperature 750 K (150 to 300 K, calorimetric, heat capacity).", "Measured on VO2 (phase not stated): Debye temperature 700 K (powder, calorimetric, from heat capacity at 150 K, insulating phase).", "Measured on V2O4 (P21/c): heat capacity 28.3 cal/(mol K), or 19.73 J/(K·mol of atoms) (298 K).", "Measured on VO2 (P21/c): heat capacity 14.2 cal/(mol K), or 19.8 J/(K·mol of atoms) (298 K).", "Measured on V2O4 (P21/c): heat capacity 19.67 J/(K·mol of atoms) (298 K).", "Measured on VO2 (low-temperature phase, P21/c): highest zone-centre phonon 710 cm⁻¹ (infrared-active, E perpendicular to a_m, infrared spectroscopy).", "Measured on VO2 (alpha, monoclinic, P21/c): standard entropy 51.5 J/(mol K) (298 K).", "Measured on V2O4 (alpha, P21/c): standard entropy 102.5 J/(mol K) (298 K).", "Measured on VO2 (P21/c): standard entropy 51 J/(mol K) (298 K)."], "ground_state": {"method": "r²SCAN+U", "program": "dft", "energy_above_hull_meV_per_atom": 6, "magnetic_order": "ferromagnetic"}, "notes_on_the_results": {"notes": ["No Born charges could be had, so the LO–TO splitting is left out near Γ, and the top of each band of modes may be too low. So may the highest frequency, and any gap between the bands may be too wide or not be real.", "The zone's boundary is listed only where a wave doubles the cell. The softest mode there has 64% of its kinetic energy on V and 36% on O, and moves the atoms mostly along c.", "The forces are those of its calculated ferromagnetic order at 0 K.", "The remaining notes are on the crystal's structure and ground state.", "The crystal lies 6 meV per atom above another structure of this formula, one from our own calculations in space group P2_1/c.", "The gap depends on the magnetic order: on the k-points of the final runs in r²SCAN+U, an order with opposed spins at +15.6 meV per V has a gap about 0.6 eV wider than the given order's."]}, "run_times": {"this_property": ["r²SCAN+U single point, 82 runs (spin-polarised): from 30 s (24 atoms, 256 k-points) to 9.9 min (48 atoms, 128 k-points) on 16 vCPUs, summing to 5.5 h.", "PBEsol+U single point, 4 runs (24 atoms, spin-polarised): from 10 s (24 k-points, light settings) to 14 s (36 k-points) on 4 vCPUs (AMD EPYC), summing to 48 s.", "PBEsol+U single point, 2 runs (24 atoms, spin-polarised): 17 s (192 k-points) and 17 s (150 k-points) on 16 vCPUs (AMD EPYC).", "PBEsol+U search for the lowest filling of the orbitals, 2 runs (24 atoms, 18 k-points, spin-polarised, light settings): 6 to 55 s each on 4 vCPUs (AMD EPYC).", "PBEsol+U relaxation (24 atoms, 72 k-points, spin-polarised, 8 steps): 27 s on 16 vCPUs (AMD EPYC).", "PBEsol+U single point with band energies, 2 runs (24 atoms, 150 k-points, spin-polarised): 12 s (bands at 4 k-points) and 33 s (bands at 120 k-points) on 16 vCPUs (AMD EPYC).", "phonopy, phonon spectrum and thermal properties from given force constants (24 atoms): 3 s on 4 vCPUs (AMD EPYC).", "phonopy, phonon density of states from given force constants (24 atoms): 2 s on 4 vCPUs (AMD EPYC).", "phonopy, phonon dispersion from given force constants (24 atoms): 2 s on 4 vCPUs (AMD EPYC).", "Together these used 89 vCPU-hours."]}}